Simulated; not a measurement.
{"material": "amorphous Al₆₈Hf₂₀Nb₁₂ oxide", "nominal_atomic_percent": {"Al": 25.0, "Hf": 7.35, "Nb": 4.41, "O": 63.24}, "how_its_cells_were_made": "The learned potential PET-MAD-S 1.6 cooled 6 melts of about 102 atoms (starting temperature 3000 to 3500 K) at 66 to 78 K/ps, with its pressure corrected to DFT's, to 45% of their starting temperature, and then to 300 K in a few ps. VASP, in r²SCAN+rVV10 without spin, then relaxed each glass's atoms and volume at 0 K. Springs kept the hot anions from pairing. So fast a quench leaves more disorder than a real glass has, and the composition may really crystallise or unmix.", "cell": "Number 1 of 6. One cell's values scatter about the glass's.", "atoms_in_the_cell": {"Al": 25, "Hf": 7, "Nb": 5, "O": 64}, "structure": {"method": "A learned potential's quench, last relaxed in r²SCAN+rVV10 by our DFT code.", "cubic_cell_side_angstrom": 10.431, "positions_angstrom": {"Al": [[5.88, 2.26, 5.05], [5.99, 5.23, 3.82], [8.84, 5.72, 7.02], [8.43, 7.15, 4.17], [6.18, 8.18, 5.41], [5.62, 10.35, 3.05], [8.83, 2.36, 0.12], [3.97, 2.25, 8.82], [5.45, 0.44, 6.81], [1.13, 1.86, 9.94], [2.92, 9.37, 1.79], [0.41, 4.81, 0.11], [3.83, 6.87, 7.28], [8.54, 0.01, 2.31], [3.77, 1.88, 1.55], [2.25, 5.79, 1.99], [1.39, 2.74, 2.55], [5.1, 4.39, 0.79], [7.01, 2.73, 2.31], [0.12, 8.07, 2.08], [6.92, 9.19, 0.24], [3.89, 7.76, 4.19], [9.6, 9.7, 10.03], [3.93, 10.11, 9.6], [2.76, 1.52, 5.27]], "Hf": [[0.87, 6.69, 5.33], [8.35, 8.96, 7.13], [1.8, 7.37, 9.53], [1.44, 4.17, 7.43], [3.19, 4.51, 4.68], [0.76, 9.85, 4.34], [4.88, 7.14, 0.48]], "Nb": [[7.83, 5.77, 0.93], [9.42, 3.87, 4.35], [8.66, 2.06, 7.35], [1.13, 9.71, 7.54], [6.0, 4.34, 8.26]], "O": [[1.89, 5.9, 3.7], [1.64, 0.41, 8.89], [0.72, 4.35, 5.19], [8.98, 2.5, 5.41], [4.33, 6.02, 3.99], [9.37, 5.79, 10.34], [5.25, 9.1, 10.18], [6.75, 6.62, 4.57], [8.09, 7.13, 7.63], [4.02, 0.26, 2.33], [3.81, 7.9, 2.21], [1.82, 0.25, 6.09], [3.82, 7.0, 9.13], [4.08, 1.25, 10.33], [10.26, 2.98, 7.55], [3.67, 5.52, 0.99], [6.88, 1.52, 6.39], [5.11, 2.87, 7.51], [2.61, 5.77, 6.43], [2.26, 2.83, 8.8], [4.53, 7.74, 5.97], [1.51, 5.4, 9.28], [2.31, 8.23, 7.66], [9.52, 0.32, 7.44], [5.3, 9.0, 4.08], [0.15, 5.86, 7.21], [1.65, 1.28, 3.88], [0.17, 8.6, 9.1], [7.81, 4.3, 7.38], [4.51, 1.09, 5.39], [5.21, 3.85, 4.77], [6.41, 1.45, 3.56], [9.45, 0.02, 3.74], [5.99, 5.46, 2.01], [6.92, 7.49, 0.64], [1.16, 7.01, 1.1], [6.36, 9.37, 6.86], [7.79, 3.8, 0.91], [6.88, 9.83, 1.91], [6.14, 5.47, 10.0], [2.7, 3.06, 6.11], [7.85, 2.23, 9.03], [8.6, 6.41, 2.5], [3.04, 3.22, 3.13], [10.33, 3.22, 10.16], [4.72, 3.63, 9.68], [2.74, 9.07, 0.05], [10.01, 0.91, 10.28], [9.33, 9.1, 1.27], [7.99, 9.55, 9.34], [10.41, 8.65, 6.22], [2.22, 8.25, 4.71], [8.18, 1.55, 1.58], [10.19, 7.77, 3.79], [7.96, 8.58, 5.17], [9.14, 5.84, 5.18], [7.51, 3.97, 3.61], [5.28, 2.88, 1.71], [4.24, 0.46, 8.05], [1.98, 1.85, 1.13], [1.31, 9.37, 2.42], [5.15, 5.62, 7.37], [1.23, 4.43, 1.6], [10.11, 2.97, 2.94]]}}, "density": {"method": "The volume that VASP's r²SCAN+rVV10 gave after the learned potential's quench.", "known_error": "It was 4% from the measured density (root mean square) in 45 oxide glasses and dense films.", "g_per_cm3": 4.99}, "thermal_conductivity": {"method": "Calculated by the harmonic theory of Allen and Feldman, in r²SCAN+rVV10 without spin, by our plane-wave PAW DFT code. That relaxed the cell's atoms again at its volume, to 0.003 eV/Å, and found its force constants by perturbation theory, at 500 eV and Γ. They were interpolated to 4×4×4 wavevectors, with the long-ranged forces of the Born charges. A mode's diffusivity sums its couplings to the others by the heat flux, and we gave that sum's delta function a Gaussian's standard deviation of 1.4 meV, which is four spacings of the lower half of the modes. The modes have Bose–Einstein statistics, and the structure is frozen at every temperature. Anharmonicity, the long free paths of sound waves, any electrons' heat and a film's interfaces are left out.", "known_error": "It usually reads low, and it failed its check on films. For about 55 bulk oxide glasses at room temperature, it gave a median 0.8 of the measured value, and 0.65 to 1.1 for eight in ten. About a quarter of those were measured as diffusivities, which we multiplied by our own heat capacities. For 19 oxide and nitride films the median was 0.8 too, but that range was 0.5 to 1.6, and it predicted the changes between one laboratory's films no better than assuming none. In–Zn and In–Ga–Zn oxides read 0.45 to 0.75, and no oxide of Hf or Zr could be checked. Other temperatures are nearly unchecked, and the cold values can be much lower still, as Si₃N₄'s was at 100 K.", "at_300_k_w_per_m_k": 1.09, "along_x_y_and_z_at_300_k_w_per_m_k": [1.18, 1.09, 1.0], "by_temperature_w_per_m_k": {"100 K": 0.419, "150 K": 0.655, "200 K": 0.843, "250 K": 0.985, "300 K": 1.09, "400 K": 1.23, "500 K": 1.31, "600 K": 1.35}}, "dielectric_response": {"method": "Perturbation theory in r²SCAN+rVV10 by our DFT code, on a shifted 2×2×2 mesh, with the ions' part from the harmonic modes at Γ. One soft mode can dominate that part in a cell.", "known_error": "These weren't themselves checked against measurements. In 356 oxide cells both constants were a median 2% above those of a method in VASP, whose static constant erred by about 25% against measured oxides. That one was 1.6 to 1.8 times too high for five of nine films with much La or Zr, and only 0.4 to 0.6 of the four highest measured constants, those of Nb₂O₅, SrTa₂O₆, LaLuO₃ and a bismuth borate.", "electronic_dielectric_constant": 3.54, "static_dielectric_constant": 13.4, "mean_born_charges_e": {"Al": 2.99, "Hf": 4.63, "Nb": 5.23, "O": -2.08}}, "run_times": ["r²SCAN+rVV10 relaxation, perturbation theory with a field and Allen–Feldman sums in our DFT code (101 atoms): 454 s on 16 vCPUs (AMD EPYC)."]}